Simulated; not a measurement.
{"formula": "Rb6Be8O11", "space_group": "P-1", "property": "electric field gradients and quadrupole couplings", "method": {"name": "r²SCAN", "program": "dft", "known_error": "In our tests on 74 crystals, 83 quadrupole couplings of various elements lay typically 10% from the measured ones, and within 25% four times in five, though small ones can be far off."}, "notes": ["The gradients are for atoms at rest. Vzz is the tensor's principal value of largest size. A coupling is the size of eQVzz/h, for the isotope's tabulated quadrupole moment Q (Stone, IAEA, INDC(NDS)-0833, 2021). A site's number counts its element's sites in the structure's order.", "The remaining notes are on the crystal's structure and ground state.", "The gap in r²SCAN is typically 20 to 30% too narrow, by our tests."], "caution": "Some of these results are doubtful; see the notes after them.", "values": {"sites": {"Rb1": {"Vzz_1e21_V_per_m2": -9.73, "asymmetry": 0.21, "Vzz_axis": "at 28° to its shortest bond (to O)", "isotope": "87Rb", "quadrupole_coupling_size_MHz": 31.4, "highest_NQR_line_MHz": 15.8}, "Rb2": {"Vzz_1e21_V_per_m2": -10.2, "asymmetry": 0.68, "Vzz_axis": "at 37° to its shortest bond (to O)", "isotope": "87Rb", "quadrupole_coupling_size_MHz": 32.9, "highest_NQR_line_MHz": 17.7}, "Rb3": {"Vzz_1e21_V_per_m2": 9.93, "asymmetry": 0.77, "Vzz_axis": "at 87° to its shortest bond (to O)", "isotope": "87Rb", "quadrupole_coupling_size_MHz": 32.1, "highest_NQR_line_MHz": 17.5}, "Be1": {"Vzz_1e21_V_per_m2": 1.26, "asymmetry": 0.17, "isotope": "9Be", "quadrupole_coupling_size_MHz": 1.61, "highest_NQR_line_MHz": 0.807}, "Be2": {"Vzz_1e21_V_per_m2": -0.4, "asymmetry": 0.43, "isotope": "9Be", "quadrupole_coupling_size_MHz": 0.506, "highest_NQR_line_MHz": 0.261}, "Be3": {"Vzz_1e21_V_per_m2": 1.31, "asymmetry": 0.21, "isotope": "9Be", "quadrupole_coupling_size_MHz": 1.67, "highest_NQR_line_MHz": 0.841}, "Be4": {"Vzz_1e21_V_per_m2": 1.18, "asymmetry": 0.4, "isotope": "9Be", "quadrupole_coupling_size_MHz": 1.51, "highest_NQR_line_MHz": 0.773}, "O1": {"Vzz_1e21_V_per_m2": -5.68, "asymmetry": 0.18, "isotope": "17O", "quadrupole_coupling_size_MHz": 3.52, "highest_NQR_line_MHz": 1.05}, "O2": {"Vzz_1e21_V_per_m2": -2.4, "asymmetry": 0.18, "isotope": "17O", "quadrupole_coupling_size_MHz": 1.48, "highest_NQR_line_MHz": 0.443}, "O3": {"Vzz_1e21_V_per_m2": 3.25, "asymmetry": 0.92, "isotope": "17O", "quadrupole_coupling_size_MHz": 2.01, "highest_NQR_line_MHz": 0.539}, "O4": {"Vzz_1e21_V_per_m2": 1.65, "asymmetry": 0.88, "isotope": "17O", "quadrupole_coupling_size_MHz": 1.02, "highest_NQR_line_MHz": 0.276}, "O5": {"Vzz_1e21_V_per_m2": 1.96, "asymmetry": 0.59, "isotope": "17O", "quadrupole_coupling_size_MHz": 1.22, "highest_NQR_line_MHz": 0.344}, "O6": {"Vzz_1e21_V_per_m2": -2.51, "asymmetry": 0.49, "isotope": "17O", "quadrupole_coupling_size_MHz": 1.55, "highest_NQR_line_MHz": 0.447}}}, "structure": {"cell": {"a": 6.038, "b": 7.129, "c": 8.925, "alpha": 100.11, "beta": 100.12, "gamma": 95.54}, "sites": [["Rb", "2i", 0.0212, 0.7764, 0.4193], ["Rb", "2i", 0.2383, 0.3729, 0.0242], ["Rb", "2i", 0.2568, 0.8096, 0.8049], ["Be", "2i", 0.1664, 0.968, 0.1439], ["Be", "2i", 0.4244, 0.1126, 0.4323], ["Be", "2i", 0.4875, 0.774, 0.2563], ["Be", "2i", 0.4679, 0.4782, 0.6019], ["O", "1a", 0, 0, 0], ["O", "2i", 0.199, 0.1003, 0.3043], ["O", "2i", 0.2945, 0.7873, 0.1236], ["O", "2i", 0.407, 0.0552, 0.6082], ["O", "2i", 0.4392, 0.6576, 0.5263], ["O", "2i", 0.4102, 0.4224, 0.746]], "relaxed_in": "r²SCAN", "starting_structure": "a guess, made by putting other elements into another crystal's structure, and relaxing or resizing it with learned potentials"}, "ground_state": {"method": "r²SCAN", "program": "dft", "energy_above_hull_meV_per_atom": 23, "magnetic_order": "none"}, "notes_on_the_results": {"notes": ["Where the asymmetry is near 1, Vzz's sign and axis say little."]}, "run_times": {"this_property": ["r²SCAN single point with electric field gradients (25 atoms, 120 k-points): 7 s on 16 vCPUs (AMD EPYC)."]}}